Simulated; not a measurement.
{"material": "amorphous C₅₁H₂₉Si₁₅O₅ at 2.197 g/cm³", "nominal_atomic_percent": {"C": 51.0, "H": 29.0, "O": 5.0, "Si": 15.0}, "how_its_cells_were_made": "Learned potentials (NEPs) cooled 6 melts of about 124 atoms (starting temperature 3800 to 4000 K) at 8.3 to 35 K/ps, at the stated density. Of several coolings of each, the amorphous one of lowest energy was annealed by the learned potential PET-MAD. The amorphous ones were 6 from NEP89. VASP, in r²SCAN+rVV10 without spin, then relaxed each glass's atoms at 0 K. Springs hindered gas molecules from forming while it was hot, and O from bonding to C or H. The density is an input. So fast a quench leaves far more dangling bonds than a real film has, and the composition may really crystallise or unmix.", "cell": "Number 3 of 6. One cell's values scatter about the glass's.", "atoms_in_the_cell": {"C": 63, "H": 36, "O": 6, "Si": 19}, "structure": {"method": "A learned potential's quench, last relaxed in r²SCAN+rVV10 by our DFT code.", "cubic_cell_side_angstrom": 10.245, "positions_angstrom": {"C": [[9.18, 8.25, 6.61], [8.9, 2.24, 9.29], [3.89, 6.91, 7.9], [4.62, 1.75, 3.54], [7.8, 7.25, 10.05], [5.3, 7.63, 4.77], [2.28, 6.13, 3.96], [3.91, 6.94, 0.5], [9.27, 3.09, 1.7], [1.33, 7.06, 0.49], [2.44, 6.54, 2.63], [7.12, 3.44, 4.75], [7.94, 8.43, 3.83], [5.04, 4.23, 0.99], [6.85, 3.44, 9.59], [10.16, 6.7, 3.96], [1.43, 7.69, 7.98], [9.06, 7.29, 0.49], [7.84, 7.76, 2.52], [2.61, 7.04, 10.02], [5.02, 0.43, 1.05], [4.36, 3.38, 5.45], [1.45, 8.35, 6.71], [0.03, 7.1, 2.6], [4.62, 2.03, 4.89], [7.98, 6.99, 8.58], [4.71, 2.43, 7.78], [3.75, 3.16, 6.82], [5.02, 2.89, 1.37], [1.0, 6.11, 4.58], [1.14, 10.07, 1.14], [5.64, 1.76, 0.72], [6.66, 2.06, 10.11], [8.12, 10.22, 10.15], [9.07, 7.42, 1.87], [1.95, 1.22, 8.48], [2.54, 8.37, 5.85], [9.21, 7.6, 7.95], [0.19, 9.11, 6.4], [1.28, 6.93, 1.92], [0.15, 7.54, 8.65], [7.71, 1.25, 9.46], [4.35, 5.01, 2.0], [0.83, 5.55, 5.94], [8.38, 3.65, 9.63], [8.85, 3.18, 3.15], [2.6, 9.85, 1.19], [7.58, 3.78, 3.54], [5.19, 0.95, 7.54], [6.52, 7.34, 0.49], [0.11, 7.21, 10.04], [4.5, 2.82, 2.67], [5.12, 7.28, 10.12], [3.33, 5.64, 4.86], [8.82, 4.19, 0.75], [3.86, 4.42, 4.48], [4.11, 4.13, 3.09], [5.89, 4.55, 10.04], [3.83, 6.44, 1.95], [3.52, 0.56, 0.95], [2.59, 7.21, 8.63], [6.61, 7.58, 1.9], [4.98, 7.68, 8.66]], "H": [[0.12, 9.98, 7.08], [9.71, 1.92, 9.94], [0.69, 9.49, 0.34], [1.04, 0.76, 8.88], [8.95, 9.75, 9.61], [3.16, 1.57, 0.81], [8.72, 4.34, 8.86], [4.81, 0.28, 8.31], [8.67, 9.26, 3.71], [9.62, 4.91, 0.59], [2.77, 0.63, 8.87], [4.68, 8.74, 8.66], [7.12, 4.57, 2.94], [0.01, 6.06, 6.47], [2.93, 8.85, 1.43], [7.31, 9.51, 10.19], [8.44, 0.17, 0.93], [5.42, 9.85, 0.47], [8.94, 2.12, 1.33], [3.51, 4.13, 7.26], [1.03, 4.73, 2.09], [0.89, 0.87, 0.98], [8.01, 4.78, 1.18], [1.92, 1.1, 7.4], [0.22, 9.5, 5.39], [8.04, 5.89, 8.44], [6.51, 5.41, 10.24], [9.58, 3.82, 3.7], [2.84, 2.61, 6.67], [0.66, 9.74, 2.07], [5.24, 4.89, 9.21], [1.71, 5.74, 6.55], [3.12, 3.84, 9.17], [4.08, 5.84, 8.09], [9.31, 2.21, 8.28], [4.32, 2.45, 8.79]], "O": [[9.14, 3.5, 6.48], [1.81, 0.38, 4.37], [1.41, 3.0, 0.3], [1.21, 2.68, 5.51], [1.58, 2.45, 2.9], [0.94, 3.78, 7.98]], "Si": [[1.92, 3.0, 9.03], [5.98, 4.34, 5.75], [4.79, 0.5, 5.8], [3.05, 9.65, 4.71], [7.57, 9.32, 6.65], [0.84, 3.34, 1.76], [0.92, 1.71, 4.2], [4.91, 10.21, 2.94], [8.95, 1.32, 3.83], [6.39, 9.22, 4.61], [3.83, 7.08, 5.95], [8.7, 7.23, 5.02], [5.03, 7.67, 2.93], [6.52, 6.51, 5.62], [7.11, 1.03, 7.65], [8.19, 2.34, 5.75], [0.48, 3.8, 6.42], [6.51, 7.57, 7.64], [6.33, 3.34, 7.79]]}}, "density": {"method": "It's an input.", "g_per_cm3": 2.2}, "pressure": {"method": "The static pressure at that density, in r²SCAN+rVV10 by our DFT code.", "known_error": "It was within 1.5 GPa of VASP's in 19 films. It depends on the quench, and isn't a prediction of a deposited film's stress.", "gpa": 4.4}, "thermal_conductivity": {"method": "Calculated by the harmonic theory of Allen and Feldman, in r²SCAN+rVV10 without spin, by our plane-wave PAW DFT code. That relaxed the cell's atoms again at its volume, to 0.003 eV/Å, and found its force constants by perturbation theory, at 500 eV and the k-point (¼, ¼, ¼). They were interpolated to 4×4×4 wavevectors. The long-ranged forces of the Born charges are left out in this cell, where the filled and empty levels at that k-point, which may be a defect's, lie within 0.5 eV, and the levels there are smeared by 0.05 eV. A mode's diffusivity sums its couplings to the others by the heat flux, and we gave that sum's delta function a Gaussian's standard deviation of 2.2 meV, which is four spacings of the lower half of the modes. The modes have Bose–Einstein statistics, and the structure is frozen at every temperature. Anharmonicity, the long free paths of sound waves, any electrons' heat and a film's interfaces are left out.", "known_error": "It failed its check, and can read far too low. For 17 films of silicon nitride, silicon and carbon at room temperature, it gave a median 0.7 of the measured value, and 0.4 to 1.0 for eight in ten. It told them apart no better than one constant does. Hydrogenated silicon came out at a third of the measured value, and a bulk diamond-like carbon at under a tenth. Three carbon films read 0.8 to 1.5 at room temperature, and 0.4 to 0.9 at 100 K.", "at_300_k_w_per_m_k": 0.931, "along_x_y_and_z_at_300_k_w_per_m_k": [1.15, 0.519, 1.13], "by_temperature_w_per_m_k": {"100 K": 0.395, "150 K": 0.587, "200 K": 0.733, "250 K": 0.845, "300 K": 0.931, "400 K": 1.05, "500 K": 1.13, "600 K": 1.18}}, "run_times": ["r²SCAN+rVV10 relaxation, perturbation theory and Allen–Feldman sums in our DFT code (124 atoms): 553 s on 16 vCPUs (AMD EPYC)."]}